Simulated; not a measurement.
{"material": "amorphous SiO₂/largely crystalline HfO₂ with an oxide layer of Sc", "family": "dipole layers between amorphous silica and largely crystalline hafnia", "design": {"dopant": "Sc", "codopant": null, "share": 50}, "added_cations_1e14_per_cm2": {"Sc": 7.26}, "method": "Learned potentials made this structure. NEP89 quenched the two films, and PET-MAD relaxed them, and then, with every mass set to 25 u, melted the middle of the stack at 5000 K, held it at 3200 K for 4.5 ps, cooled it to 1400 K in 9 ps and then to 100 K, and relaxed it. r²SCAN at 500 eV (PAW, Γ point, dipole correction) then relaxed it for up to 12 steps, towards 0.12 eV/Å. Atoms tagged 0 stayed where the potentials put them, and those tagged 2 moved as one body. The undoped stacks' and crystalline oxides' values were calculated beforehand in the DFT code, with the same PAW files. A threshold shift is the vacuum step of a blank, which is the same stack with a layer of HfO₂, less this stack's.", "check_against_measurements": "This method missed its check: for six elements, differences between mean shifts were 0.32 V off, where 0.25 was allowed and predicting no change gives 0.44. That supports a large change's direction, and not its size. The other quantities are unchecked. Measured with Sc alone, in other stacks: −0.05 V for a whole film of its oxide, with fixed charge taken out (Adachi et al., ECS Transactions 11(4), 157, 2007).", "limits": "There is no silicon channel, gate metal or fixed charge, and the layer was put at the interface by hand. The potentials have no explicit long-range electrostatics. PET-MAD's energies favour large dipoles more than r²SCAN's do, so it probably exaggerates differences between layers. The slab's free faces can set its gap. The melt's height is fixed by an assumed volume for each oxide, which the added thickness mostly repeats.", "note": "This is one small glass. Its step scatters from glass to glass by 0.6 to 1.2 V, depending on the layer, so only the mean of many is a prediction. A state's shares are as the DFT code divides it among the atoms, and another division would give other shares.", "zero_of_the_shifts": "The blank only adds HfO₂ to HfO₂, which should shift nothing, yet its vacuum step lies 0.26 ± 0.05 V from that of the stack with no layer, for an unknown cause. So the zero of these shifts is unsure by about that much, and those from the blank were mostly more negative than the measured ones. This layer's mean shift is negative from the blank and positive from the stack with no layer, so the calculation doesn't show which way it moves a threshold.", "threshold_shift_of_all_cells_V": {"mean": -0.062, "standard_error": 0.065, "cells": 127, "mean_from_the_stack_with_no_layer": 0.209}, "r2SCAN": {"vacuum_step_hafnia_less_silica_eV": -1.11, "slab_gap_eV": 4.16, "highest_filled_state_shares": {"Si": 0.02, "O": 0.95, "Hf": 0.01, "Sc": 0.02}, "lowest_empty_state_shares": {"Si": 0.03, "O": 0.26, "Hf": 0.01, "Sc": 0.71}, "threshold_shift_V": -1.292, "largest_force_left_eV_per_angstrom": 0.071, "dopants": {"Sc": {"effective_coordination_number": 4.46, "oxygen_bond_angstrom": 2.05, "share_of_its_oxygens_on_Si": 0.59, "share_of_its_oxygens_on_Hf": 0.48}}, "Si_O_Si_bridges": 39, "oxygens_on_one_Si": 18, "O_O_bonds": 0}, "structure_from_the_learned_potentials": {"cell_angstrom": [10.5, 10.5, 29.0], "elements": "Si O O O O O Si Si Si O O Si O O O O Si O Si O O Si Si O O O Si O O Si O O Si Si O Si O Si O O Si Si Si O O O O O Si O O O O O O O O O Si O O O Si O Si O Si O O O Si O Hf Hf Hf O O O O O O O O O O O O Hf Hf Hf O O Hf Hf Hf O Hf Hf O Hf Hf O O O O O Hf O O O Hf Hf O Hf O O O Hf O Hf O O O O O O O O Hf O O O O O O Hf Hf Hf O Hf O O O O O O O O O O Sc Sc Sc Sc Sc Sc Sc O O O O O Sc O", "tags": "11100010111010010101100000010100011110001100100101010010101101101001010122221122211221111112112221212121112211112111221221111222221221212221112211111111111111111111", "positions_angstrom": [[9.636, 5.023, 11.558], [9.042, 5.174, 10.039], [4.125, 0.854, 10.093], [1.648, 9.165, 5.775], [3.771, 7.743, 5.397], [7.476, 1.032, 6.038], [0.52, 4.394, 15.415], [8.667, 5.42, 8.451], [8.401, 3.78, 14.027], [0.822, 2.831, 15.219], [3.672, 7.714, 12.76], [5.131, 8.196, 6.184], [8.723, 3.835, 12.331], [7.151, 5.95, 8.332], [3.136, 3.356, 7.341], [7.681, 0.865, 12.645], [9.757, 3.975, 6.429], [6.923, 4.414, 14.045], [4.71, 3.02, 7.313], [5.023, 6.257, 14.434], [1.968, 4.421, 9.413], [0.182, 9.459, 6.391], [2.316, 7.725, 6.094], [6.136, 0.165, 8.06], [9.752, 8.157, 6.054], [8.655, 4.036, 7.618], [6.038, 0.501, 6.501], [2.486, 0.805, 12.293], [9.465, 2.635, 5.624], [2.078, 4.36, 11.026], [4.958, 1.707, 6.375], [1.26, 6.576, 5.674], [10.224, 6.617, 6.239], [3.659, 1.598, 11.523], [1.645, 5.268, 14.675], [6.059, 5.239, 15.122], [2.633, 8.007, 15.628], [5.891, 5.716, 7.343], [1.317, 1.88, 8.642], [0.708, 3.971, 7.146], [5.526, 1.193, 9.28], [2.836, 7.419, 11.423], [0.189, 0.71, 8.801], [9.818, 6.382, 7.81], [5.84, 1.67, 16.353], [0.458, 9.828, 7.967], [9.933, 0.17, 5.675], [7.06, 6.032, 16.123], [9.016, 1.282, 6.392], [3.083, 3.142, 11.391], [6.062, 6.858, 6.169], [10.333, 0.499, 10.353], [9.345, 1.273, 8.012], [4.539, 5.926, 8.234], [3.684, 7.616, 10.066], [2.402, 7.455, 7.704], [9.727, 6.402, 12.37], [9.585, 5.311, 5.501], [9.153, 7.631, 13.367], [2.537, 5.798, 11.591], [4.741, 8.423, 7.755], [5.456, 9.281, 14.826], [4.636, 2.713, 16.129], [5.104, 2.772, 8.857], [6.266, 0.549, 11.919], [5.697, 9.625, 5.678], [1.774, 3.389, 8.211], [0.532, 4.169, 11.51], [5.662, 4.224, 6.743], [5.896, 9.524, 11.885], [3.788, 7.325, 8.511], [6.731, 1.179, 10.394], [4.376, 4.453, 23.163], [7.876, 9.706, 23.181], [6.126, 1.789, 22.066], [7.876, 0.674, 21.788], [2.707, 9.755, 19.6], [7.779, 10.11, 17.858], [6.128, 8.411, 23.55], [4.377, 3.2, 21.578], [7.88, 8.455, 21.596], [9.718, 10.447, 16.034], [4.522, 10.447, 17.987], [6.124, 5.601, 23.595], [6.123, 0.355, 23.602], [2.647, 1.97, 19.921], [6.055, 2.408, 19.67], [0.789, 10.036, 12.172], [4.598, 8.894, 19.463], [6.214, 6.356, 18.059], [6.186, 7.393, 19.913], [4.376, 0.673, 21.781], [0.715, 5.935, 18.849], [0.832, 2.987, 19.526], [4.376, 9.708, 23.178], [0.876, 0.674, 21.782], [0.876, 4.455, 23.168], [8.102, 3.399, 19.474], [4.379, 8.453, 21.594], [6.366, 0.97, 18.14], [7.875, 4.453, 23.166], [2.166, 7.119, 19.794], [2.626, 0.357, 23.599], [7.457, 4.94, 18.623], [9.636, 9.832, 19.567], [0.183, 5.065, 16.911], [2.628, 7.043, 22.075], [9.623, 3.161, 23.541], [9.627, 1.926, 19.995], [3.702, 2.467, 14.871], [4.094, 3.577, 19.413], [0.881, 8.731, 19.464], [9.629, 8.414, 23.551], [7.928, 8.729, 19.444], [4.786, 5.217, 18.851], [9.86, 7.625, 14.891], [7.877, 5.929, 21.783], [9.626, 1.792, 22.07], [9.945, 4.461, 19.475], [9.628, 7.044, 22.076], [2.628, 5.602, 23.596], [0.976, 9.958, 17.825], [2.67, 0.232, 16.115], [9.853, 7.207, 19.978], [3.814, 2.594, 17.617], [2.628, 3.162, 23.534], [0.872, 3.201, 21.584], [9.627, 0.357, 23.603], [2.626, 1.79, 22.064], [7.876, 3.202, 21.581], [8.145, 2.13, 17.929], [9.626, 5.602, 23.596], [0.878, 5.926, 21.782], [6.235, 9.986, 19.793], [0.877, 8.452, 21.594], [9.607, 0.618, 17.907], [0.876, 9.708, 23.177], [6.127, 7.044, 22.074], [6.125, 3.159, 23.535], [2.582, 0.738, 18.092], [5.206, 4.252, 16.101], [8.48, 2.34, 14.65], [4.378, 5.926, 21.777], [2.626, 8.414, 23.548], [1.541, 8.364, 11.385], [1.068, 10.065, 14.132], [2.168, 4.473, 19.178], [7.583, 7.433, 13.485], [5.058, 1.568, 12.359], [0.824, 1.915, 17.881], [8.968, 1.772, 11.438], [4.19, 9.225, 16.191], [3.031, 6.576, 14.38], [2.071, 1.442, 14.552], [0.876, 9.044, 15.909], [5.726, 8.148, 13.333], [9.103, 0.542, 14.244], [9.539, 9.098, 12.751], [0.356, 7.54, 17.633], [10.237, 1.321, 12.751], [4.82, 7.903, 17.711], [9.48, 4.771, 14.772], [9.133, 6.553, 16.456], [8.018, 7.479, 17.908]]}, "structure_after_r2SCAN": {"cell_angstrom": [10.5, 10.5, 29.0], "elements": "Si O O O O O Si Si Si O O Si O O O O Si O Si O O Si Si O O O Si O O Si O O Si Si O Si O Si O O Si Si Si O O O O O Si O O O O O O O O O Si O O O Si O Si O Si O O O Si O Hf Hf Hf O O O O O O O O O O O O Hf Hf Hf O O Hf Hf Hf O Hf Hf O Hf Hf O O O O O Hf O O O Hf Hf O Hf O O O Hf O Hf O O O O O O O O Hf O O O O O O Hf Hf Hf O Hf O O O O O O O O O O Sc Sc Sc Sc Sc Sc Sc O O O O O Sc O", "tags": "11100010111010010101100000010100011110001100100101010010101101101001010122221122211221111112112221212121112211112111221221111222221221212221112211111111111111111111", "positions_angstrom": [[9.59, 4.878, 11.534], [9.024, 5.105, 10.021], [4.067, 0.815, 10.023], [1.648, 9.165, 5.775], [3.771, 7.743, 5.397], [7.476, 1.032, 6.038], [0.404, 4.151, 15.32], [8.667, 5.42, 8.451], [8.278, 3.599, 13.946], [0.689, 2.588, 15.126], [3.539, 7.675, 12.741], [5.131, 8.196, 6.184], [8.67, 3.659, 12.262], [7.151, 5.95, 8.332], [3.136, 3.356, 7.341], [7.572, 0.649, 12.628], [9.757, 3.975, 6.429], [6.798, 4.221, 13.903], [4.71, 3.02, 7.313], [4.882, 6.021, 14.271], [1.97, 4.406, 9.425], [0.182, 9.459, 6.391], [2.316, 7.725, 6.094], [6.136, 0.165, 8.06], [9.752, 8.157, 6.054], [8.655, 4.036, 7.618], [6.038, 0.501, 6.501], [2.376, 0.657, 12.187], [9.465, 2.635, 5.624], [2.041, 4.267, 11.036], [4.958, 1.707, 6.375], [1.26, 6.576, 5.674], [10.224, 6.617, 6.239], [3.57, 1.476, 11.486], [1.507, 5.025, 14.549], [5.92, 5.025, 14.99], [2.519, 7.727, 15.529], [5.891, 5.716, 7.343], [1.317, 1.88, 8.642], [0.708, 3.971, 7.146], [5.491, 1.178, 9.268], [2.75, 7.333, 11.393], [0.189, 0.71, 8.801], [9.818, 6.382, 7.81], [5.754, 1.429, 16.268], [0.458, 9.828, 7.967], [9.933, 0.17, 5.675], [6.912, 5.838, 15.979], [9.016, 1.282, 6.392], [3.026, 3.033, 11.386], [6.062, 6.858, 6.169], [10.295, 0.449, 10.33], [9.345, 1.273, 8.012], [4.539, 5.926, 8.234], [3.654, 7.538, 10.074], [2.402, 7.455, 7.704], [9.687, 6.235, 12.363], [9.585, 5.311, 5.501], [9.045, 7.459, 13.311], [2.499, 5.699, 11.64], [4.741, 8.423, 7.755], [5.406, 9.02, 14.784], [4.546, 2.468, 16.042], [5.104, 2.772, 8.857], [6.16, 0.382, 11.891], [5.697, 9.625, 5.678], [1.774, 3.389, 8.211], [0.492, 4.042, 11.479], [5.662, 4.224, 6.743], [5.776, 9.365, 11.794], [3.788, 7.325, 8.511], [6.664, 1.105, 10.41], [4.271, 4.128, 23.063], [7.772, 9.381, 23.082], [6.021, 1.464, 21.967], [7.771, 0.349, 21.689], [2.617, 9.442, 19.507], [7.692, 9.81, 17.772], [6.023, 8.087, 23.451], [4.272, 2.876, 21.478], [7.775, 8.13, 21.496], [9.648, 10.219, 15.952], [4.43, 10.136, 17.883], [6.019, 5.276, 23.496], [6.018, 0.03, 23.503], [2.541, 1.651, 19.825], [5.961, 2.095, 19.566], [0.684, 9.865, 12.12], [4.497, 8.581, 19.366], [6.107, 6.041, 17.957], [6.089, 7.074, 19.81], [4.271, 0.348, 21.681], [0.611, 5.627, 18.749], [0.732, 2.679, 19.434], [4.271, 9.383, 23.078], [0.771, 0.35, 21.682], [0.771, 4.13, 23.069], [7.994, 3.103, 19.356], [4.274, 8.128, 21.495], [6.269, 0.668, 18.038], [7.77, 4.128, 23.067], [2.063, 6.804, 19.703], [2.521, 0.033, 23.499], [7.386, 4.599, 18.39], [9.54, 9.515, 19.494], [0.091, 4.789, 16.819], [2.523, 6.718, 21.976], [9.518, 2.836, 23.442], [9.527, 1.614, 19.885], [3.596, 2.225, 14.793], [3.984, 3.265, 19.328], [0.783, 8.42, 19.373], [9.524, 8.089, 23.452], [7.825, 8.425, 19.355], [4.732, 4.889, 18.815], [9.726, 7.428, 14.836], [7.772, 5.604, 21.683], [9.52, 1.467, 21.971], [9.842, 4.15, 19.374], [9.523, 6.72, 21.977], [2.523, 5.277, 23.496], [0.88, 9.662, 17.747], [2.573, -0.052, 16.033], [9.748, 6.889, 19.883], [3.722, 2.315, 17.518], [2.522, 2.837, 23.434], [0.767, 2.876, 21.485], [9.522, 0.032, 23.503], [2.521, 1.466, 21.965], [7.771, 2.877, 21.482], [8.054, 1.822, 17.837], [9.521, 5.277, 23.497], [0.773, 5.601, 21.682], [6.131, 9.68, 19.698], [0.772, 8.127, 21.495], [9.517, 0.324, 17.853], [0.771, 9.383, 23.078], [6.022, 6.719, 21.975], [6.02, 2.835, 23.436], [2.486, 0.432, 18.007], [5.096, 4.023, 15.986], [8.332, 2.17, 14.589], [4.273, 5.602, 21.678], [2.521, 8.089, 23.449], [1.419, 8.21, 11.268], [1.036, 9.817, 14.042], [2.07, 4.161, 19.073], [7.476, 7.239, 13.352], [4.953, 1.395, 12.342], [0.737, 1.618, 17.786], [8.855, 1.603, 11.426], [4.085, 8.92, 16.103], [2.89, 6.338, 14.227], [1.967, 1.196, 14.506], [0.775, 8.784, 15.825], [5.62, 7.958, 13.239], [8.954, 0.369, 14.221], [9.444, 8.921, 12.695], [0.247, 7.252, 17.551], [10.113, 1.122, 12.746], [4.696, 7.582, 17.618], [9.357, 4.571, 14.704], [9.008, 6.288, 16.376], [7.901, 7.179, 17.825]]}, "run_times": ["melt and quench of 2 cells with the learned potential PET-MAD, 64 runs (164 atoms): 3,988 to 5,623 s each on 4 vCPUs (AMD EPYC).", "r²SCAN relaxation, 127 runs (164 atoms): 100 to 1,087 s each on 16 vCPUs (AMD EPYC, Intel Xeon).", "HSE06 single point, 4 runs (164 atoms): 388 to 533 s each on 16 vCPUs (AMD EPYC)."]}